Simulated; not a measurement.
{"material": "amorphous Zn₄₈Sn₃₅Ga₁₇ oxide", "nominal_atomic_percent": {"Ga": 6.98, "O": 58.93, "Sn": 14.37, "Zn": 19.71}, "how_its_cells_were_made": "The learned potential PET-MAD-S 1.6 cooled 6 melts of about 100 atoms (starting temperature 3300 to 3700 K) at 73 to 82 K/ps, with its pressure corrected to DFT's, to 45% of their starting temperature, and then to 300 K in a few ps. VASP, in r²SCAN+rVV10 without spin, then relaxed each glass's atoms and volume at 0 K. Springs kept the hot anions from pairing. So fast a quench leaves more disorder than a real glass has, and the composition may really crystallise or unmix.", "cell": "Number 1 of 6. One cell's values scatter about the glass's.", "atoms_in_the_cell": {"Ga": 6, "O": 56, "Sn": 14, "Zn": 19}, "structure": {"method": "A learned potential's quench, last relaxed in r²SCAN+rVV10 by our DFT code.", "cubic_cell_side_angstrom": 10.528, "positions_angstrom": {"Ga": [[0.1, 9.5, 6.7], [4.78, 8.58, 1.06], [0.74, 6.68, 0.03], [3.26, 10.14, 6.44], [0.89, 6.43, 7.39], [2.76, 8.25, 3.64]], "O": [[1.68, 2.32, 0.55], [3.11, 6.54, 4.12], [5.22, 7.02, 2.01], [4.01, 9.09, 4.87], [7.03, 4.26, 10.07], [9.79, 0.47, 1.55], [3.92, 0.34, 8.13], [7.88, 6.96, 8.08], [8.69, 7.11, 2.76], [9.6, 2.43, 3.84], [1.66, 5.13, 10.52], [7.15, 1.83, 1.88], [9.69, 10.21, 5.22], [3.63, 9.28, 2.34], [1.29, 0.94, 3.44], [1.76, 10.24, 9.82], [6.68, 1.48, 7.55], [10.23, 5.08, 7.68], [1.52, 3.07, 5.42], [0.49, 8.23, 0.98], [9.45, 2.19, 6.56], [7.61, 1.1, 9.9], [6.82, 7.19, 10.53], [7.04, 4.86, 2.35], [6.37, 9.24, 8.29], [2.23, 5.54, 6.44], [1.82, 3.6, 2.8], [7.36, 4.54, 7.31], [4.4, 1.49, 2.79], [1.83, 2.75, 8.43], [6.74, 9.49, 2.83], [6.56, 0.71, 4.79], [4.61, 4.17, 1.67], [5.74, 10.11, 0.47], [4.62, 1.97, 10.04], [4.56, 3.37, 7.21], [9.5, 6.03, 10.43], [0.3, 5.69, 3.68], [9.33, 3.19, 9.29], [5.37, 6.79, 7.01], [9.69, 10.03, 8.2], [3.83, 3.96, 4.51], [6.51, 3.34, 4.72], [4.87, 5.61, 9.51], [8.76, 5.54, 5.16], [8.6, 9.17, 0.02], [2.89, 8.44, 7.08], [7.96, 8.03, 5.23], [0.07, 7.7, 6.3], [1.46, 0.2, 6.39], [4.0, 1.07, 5.39], [9.63, 3.65, 1.46], [5.96, 6.29, 4.57], [4.12, 8.2, 9.93], [0.94, 8.5, 3.82], [1.05, 7.43, 8.89]], "Sn": [[7.19, 6.32, 6.2], [5.43, 4.65, 3.61], [5.64, 7.42, 8.86], [2.71, 1.4, 9.51], [5.78, 0.49, 9.08], [1.96, 4.87, 4.41], [5.58, 2.15, 6.05], [8.59, 5.11, 8.9], [0.32, 2.25, 2.15], [5.92, 5.53, 0.74], [9.84, 7.27, 4.46], [5.0, 10.38, 3.66], [7.67, 0.0, 1.15], [0.24, 1.47, 5.23]], "Zn": [[9.07, 5.01, 2.73], [0.47, 9.69, 2.41], [0.63, 3.68, 9.66], [5.67, 4.15, 8.5], [6.79, 7.51, 3.25], [8.26, 8.81, 8.59], [8.67, 7.47, 0.87], [5.26, 2.24, 1.29], [2.67, 3.62, 6.98], [10.49, 9.73, 10.19], [8.73, 1.55, 8.22], [9.24, 4.01, 6.22], [3.73, 7.0, 6.03], [2.54, 8.69, 8.96], [8.18, 2.88, 0.39], [2.71, 4.09, 1.15], [7.83, 9.91, 5.17], [7.72, 2.18, 3.71], [2.94, 2.16, 3.89]]}}, "density": {"method": "The volume that VASP's r²SCAN+rVV10 gave after the learned potential's quench.", "known_error": "It was 4% from the measured density (root mean square) in 45 oxide glasses and dense films.", "g_per_cm3": 6.0}, "thermal_conductivity": {"method": "Calculated by the harmonic theory of Allen and Feldman, in r²SCAN+rVV10 without spin, by our plane-wave PAW DFT code. That relaxed the cell's atoms again at its volume, to 0.003 eV/Å, and found its force constants by perturbation theory, at 500 eV and Γ. They were interpolated to 4×4×4 wavevectors, with the long-ranged forces of the Born charges. A mode's diffusivity sums its couplings to the others by the heat flux, and we gave that sum's delta function a Gaussian's standard deviation of 1.1 meV, which is four spacings of the lower half of the modes. The modes have Bose–Einstein statistics, and the structure is frozen at every temperature. Anharmonicity, the long free paths of sound waves, any electrons' heat and a film's interfaces are left out.", "known_error": "It usually reads low, and it failed its check on films. For about 55 bulk oxide glasses at room temperature, it gave a median 0.8 of the measured value, and 0.65 to 1.1 for eight in ten. About a quarter of those were measured as diffusivities, which we multiplied by our own heat capacities. For 19 oxide and nitride films the median was 0.8 too, but that range was 0.5 to 1.6, and it predicted the changes between one laboratory's films no better than assuming none. In–Zn and In–Ga–Zn oxides read 0.45 to 0.75, and no oxide of Hf or Zr could be checked. Other temperatures are nearly unchecked, and the cold values can be much lower still, as Si₃N₄'s was at 100 K.", "at_300_k_w_per_m_k": 0.794, "along_x_y_and_z_at_300_k_w_per_m_k": [0.767, 0.784, 0.83], "by_temperature_w_per_m_k": {"100 K": 0.454, "150 K": 0.592, "200 K": 0.685, "250 K": 0.749, "300 K": 0.794, "400 K": 0.849, "500 K": 0.879, "600 K": 0.897}}, "dielectric_response": {"method": "Perturbation theory in r²SCAN+rVV10 by our DFT code, on a shifted 2×2×2 mesh, with the ions' part from the harmonic modes at Γ. One soft mode can dominate that part in a cell.", "known_error": "These weren't themselves checked against measurements. In 356 oxide cells both constants were a median 2% above those of a method in VASP, whose static constant erred by about 25% against measured oxides. That one was 1.6 to 1.8 times too high for five of nine films with much La or Zr, and only 0.4 to 0.6 of the four highest measured constants, those of Nb₂O₅, SrTa₂O₆, LaLuO₃ and a bismuth borate.", "electronic_dielectric_constant": 4.09, "static_dielectric_constant": 15.1, "mean_born_charges_e": {"Ga": 2.92, "O": -2.04, "Sn": 3.93, "Zn": 2.19}}, "run_times": ["r²SCAN+rVV10 relaxation, perturbation theory with a field and Allen–Feldman sums in our DFT code (95 atoms): 597 s on 16 vCPUs (AMD EPYC)."]}